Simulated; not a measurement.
{"formula": "Zn2Si2SbAs3", "space_group": "C2", "property": "point defect", "of": {"defect": "Zn vacancy"}, "method": {"name": "DD-RSH-CAM supercell at one k-point, with the atoms held where r²SCAN left them after a search in PBEsol, and corrected for its size", "program": "VASP 6.6.1, with our DFT code for the band gap and the permittivities, and pydefect 0.10.1 for the correction"}, "notes": ["Charges from +2 to −2 were calculated, in a supercell of 48 atoms whose images lie 10.6 Å apart. There, at one mean-value k-point, away from Γ, VASP relaxed 35 defect structures with PBEsol, and then, with r²SCAN, the best at each charge that the defect held. A relaxation stops, often at its first step in the second functional, once it is predicted to gain under 4 meV more in the first or 8 meV in the second, and that gain is counted. One that runs out of steps may have up to 50 meV left. The size correction (after Kumagai and Oba) uses a static permittivity of 13.1 to 13.9 by axis.", "At a charge of 0 or above, the vacancy's holes can bond the anions around it in many ways. So further starting structures brought those anions together, or moved one towards the empty site. The most promising new structures, if any, were also relaxed in r²SCAN, and count where it finds them clearly lower. A still lower one isn't ruled out."], "caution": "Some of these results are doubtful; see the notes after them.", "structure": {"cell": {"a": 12.498, "b": 5.71, "c": 5.738, "beta": 116.67}, "sites": [["Zn", "4c", 0.1306, 0, 0.8673], ["Si", "4c", 0.1291, 0.5255, 0.3906], ["Sb", "2a", 0, 0.2702, 0], ["As", "2b", 0, 0.755, 0.5], ["As", "4c", 0.2499, 0.2658, 0.7359]], "relaxed_in": "r²SCAN", "starting_structure": "a calculated one, made by putting other elements into a structure from the Materials Project or the Crystallography Open Database and relaxing it with the learned potential PET-OMat"}, "values": {"host_band_gap_eV": 1.4, "stable_charges": [0, -1, -2], "transition_levels": [{"charges": "0/-1", "above_valence_band_eV": null, "below_conduction_band_eV": null}, {"charges": "-1/-2", "above_valence_band_eV": null, "below_conduction_band_eV": null}]}, "ground_state": {"method": "r²SCAN", "program": "our DFT code", "energy_above_hull_meV_per_atom": 32, "magnetic_order": "none"}, "notes_on_the_results": {"notes": ["VASP then ran DD-RSH-CAM on five of the defect's structures and on the perfect cell, with the atoms held. Those are the states that were stable in r²SCAN or might become so, and the hybrid hasn't tested any other charge. The valence-band top is the perfect cell's highest level, moved by r²SCAN's step from its k-point to the true top, and the gap of 1.4 eV is DD-RSH-CAM's by our DFT code. These values leave out spin–orbit coupling, which narrows the ground state's gap by 0.09 eV. DD-RSH-CAM's share of exact exchange falls from 100% at short range to 8% at long range, which is the inverse of the crystal's electronic permittivity, and is half way between at 0.4 Å.", "A carrier is widely spread in the hybrid. In so small a cell its exchange with itself and the size correction then make its level too deep, so that isn't settled. In our tests such acceptors came out 0.15 to 0.35 eV deeper than measured.", "As the Fermi level rises through the gap, the defect's charge goes from 0 to −1, then −2. (0/−1) isn't settled, and came out 0.24 eV above the valence-band top and 1.16 eV below the conduction-band bottom. (−1/−2) isn't settled, and came out 0.53 eV above the valence-band top and 0.86 eV below the conduction-band bottom. No positive state was found to be stable in the gap (though the crossing (+1/0) lies only 0.08 eV inside the valence band).", "Counting from the valence-band top, the study from r²SCAN's energies, in HSE06's gap of 1.4 eV, has (0/−1) at 0.08 eV; (−1/−2) at 0.38 eV. That puts (0/−1) 1.30 eV and (−1/−2) 1.00 eV below HSE06's conduction-band bottom.", "At a charge of −2, its 3 nearest As (at first 2.44 to 2.48 Å away) move about 0.15 Å inwards, and its nearest Sb (at first 2.60 Å away) moves about 0.35 Å inwards. At a charge of −1, with one unpaired electron and 35% of the atoms' spin on one Sb, its 3 nearest As (at first 2.44 to 2.48 Å away) move about 0.15 Å inwards, and its nearest Sb (at first 2.60 Å away) moves about 0.3 Å inwards. At a charge of 0, its 3 nearest As (at first 2.44 to 2.48 Å away) move about 0.2 Å inwards, and its nearest Sb (at first 2.60 Å away) moves about 0.4 Å inwards.", "At a charge of 0 and −1 a carrier has a wide orbital, which in so small a cell gains up to 0.15 eV too much by exchange with itself, so it may be bound that much less.", "In r²SCAN another spin lay about as low at a charge of 0. The hybrid wasn't run with that spin, so such a charge may be more stable than it seems here.", "The remaining notes are on the crystal's structure and ground state.", "Without spin–orbit coupling, a narrow gap in r²SCAN of a compound of Sb, Te, Hg or Tl can be too wide as well as too narrow."], "on_the_method": {"known_error": "This sort of defect wasn't checked systematically, but donors' levels deeper than 0.1 eV were 0.4 eV from measured ones on average, and anion vacancies' 0.2 eV."}}, "run_times": {"this_property": ["Our DFT code, r²SCAN DFPT permittivity and Born charges with their ground state (8 atoms, 128 k-points, 432-point k-mesh for the density and further k-points of its own for the field's response): 20 min on 4 vCPUs (Intel Xeon Platinum 8488C).", "Our DFT code, RPA@r²SCAN dielectric matrix at one q-point with its ground state (8 atoms, 4 k-points, 763 empty bands, 150 eV screening cutoff): 10 s on 16 vCPUs (AMD EPYC).", "Our DFT code, DD-RSH-CAM single point (8 atoms, 75 k-points): 87 s on 16 vCPUs (AMD EPYC).", "Our DFT code, DD-RSH-CAM's screened stand-in single point with band energies (8 atoms, 75 k-points, bands at 2 k-points): 78 s on 16 vCPUs (AMD EPYC).", "Our DFT code, r²SCAN single point (8 atoms, 48 k-points): 6 s on 4 vCPUs (AMD EPYC 9R45).", "Our DFT code, HSE06 single point with band energies (8 atoms, 75 k-points, bands at 2 k-points): 1.7 min on 16 vCPUs (AMD EPYC).", "Our DFT code, r²SCAN single point with band energies (8 atoms, 5×5×5 k-mesh, bands at 4 k-points): 13 s on 4 vCPUs (Intel Xeon 6975P-C).", "Our DFT code, r²SCAN DFPT Γ-point phonons, permittivity and Born charges with their ground state (8 atoms, 128 k-points, 432-point k-mesh for the density and further k-points of its own for the field's response): 4.8 min on 16 vCPUs (AMD EPYC).", "pydefect, finite-size charge corrections, 30 runs: 2 to 3 s each on 4 vCPUs (AMD EPYC), summing to 83 s.", "Its runs, timed or not, include those on the perfect crystal, and the semilocal search for the defect's structures."]}}